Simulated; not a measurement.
{"formula": "W2MoAl4Ge2", "space_group": "C2", "property": "relaxed structure and formation energy", "method": {"name": "r²SCAN", "program": "dft", "known_error": "On alloys and other crystals with few anions or none in our tests, it missed measured formation enthalpies by 0.05 eV per atom and volumes by 1.5% on average. Its competing phases and elements may have used any of our builds. Put on one zero, their energies agreed within 0.13 meV per atom in nine of ten, but about one magnetic run in fifty ended in another state."}, "notes": ["A learned potential took the relaxation's first steps, and DFT finished it. No distortion of lower symmetry was looked for, except any that an order of spins or orbitals brings, so the crystal may be unstable against one.", "The values with spin–orbit coupling rest on a further run, with no atom moved. All the others leave it out.", "The hull is built from a list of measured and predicted phases of these elements, in the same method. Most of those were relaxed by a learned potential and then loosely by DFT, which in a few left the potential's cell as it was.", "In our tests the cohesive energies of 22 transition metals missed by 0.4 eV per atom on average, and a compound carries its elements' errors in proportion.", "The states at the Fermi level are averaged over about 0.1 eV.", "A label such as Al1 counts that element's sites, in the structure's order.", "Our list of phases has no other structure of this formula, so none was compared."], "structure": {"cell": {"a": 4.819, "b": 8.37, "c": 6.701, "beta": 90.81}, "sites": [["W", "4c", 0.2248, 0, 0.6544], ["Mo", "2a", 0, 0.2337, 0], ["Al", "2a", 0, 0.5654, 0], ["Al", "2a", 0, 0.9014, 0], ["Al", "4c", 0.2345, 0.3288, 0.6713], ["Ge", "4c", 0.2293, 0.6693, 0.6721]], "relaxed_in": "r²SCAN", "before_relaxation": {"source": "a calculated one, made by putting other elements into a structure from the Materials Project or the Crystallography Open Database and relaxing it with the learned potential PET-OMat", "space_group": "C2", "cell": {"a": 4.864, "b": 8.451, "c": 6.713, "beta": 90.18}, "sites": [["W", "4c", 0.2288, 0, 0.6575], ["Mo", "2a", 0, 0.2328, 0], ["Al", "2a", 0, 0.5639, 0], ["Al", "2a", 0, 0.8996, 0], ["Al", "4c", 0.2377, 0.3296, 0.6701], ["Ge", "4c", 0.2336, 0.6688, 0.6713]]}}, "values": {"formation_energy_eV_per_atom": -0.141, "energy_above_hull_meV_per_atom": 55, "cohesive_energy_eV_per_atom": 5.0, "band_gap_eV": 0.0, "states_at_fermi_level_per_eV_per_atom": 0.29, "unenhanced_sommerfeld_coefficient_mJ_per_K2_per_mol_of_atoms": 0.68, "density_g_per_cm3": 8.81, "volume_Å3_per_atom": 15.01, "magnetic_order": "none", "formation_energy_with_spin_orbit_eV_per_atom": -0.132, "band_gap_with_spin_orbit_eV": 0.0, "states_at_fermi_level_with_spin_orbit_per_eV_per_atom": 0.3, "dimensions_of_bonding": 3, "is_polar": true, "nearest_neighbours_Å": {"Al–Al": 2.6, "Mo–Ge": 2.6, "Al–Ge": 2.62, "W–Ge": 2.62}, "neighbours": {"W": "4 Ge at 2.62 to 2.81 Å, 6 Al at 2.62 to 2.84 Å, 2 W at 2.98 and 3.39 Å and 1 Mo at 3.23 Å", "Mo": "2 Ge at 2.60 Å, 8 Al (2 at 2.61, 2 at 2.78 and 4 at 2.79 Å) and 2 W at 3.23 Å", "Al1": "2 Ge at 2.62 Å, 2 W at 2.71 Å, 5 Al (2 at 2.77, 1 at 2.81 and 2 at 3.18 Å) and 3 Mo (1 at 2.78 and 2 at 2.79 Å)", "Al2": "5 Al (2 at 2.60, 2 at 2.77 and 1 at 2.81 Å), 2 W at 2.70 Å, 3 Mo (1 at 2.78 and 2 at 2.79 Å) and 2 Ge at 3.15 Å", "Al3": "3 Al (1 at 2.60, 1 at 3.18 and 1 at 3.20 Å), 1 Mo at 2.61 Å, 4 W at 2.62 to 2.84 Å and 4 Ge at 2.67 to 2.85 Å", "Ge": "1 Mo at 2.60 Å, 4 W at 2.62 to 2.81 Å and 6 Al at 2.62 to 3.15 Å"}, "shortest_distances_of_other_pairs_Å": {"Ge–Ge": 3.17}, "lowest_mixture_of_other_formulas": [{"formula": "Mo3Al8", "space_group": "C2/m", "share_of_atoms": 0.349, "formation_energy_eV_per_atom": -0.372, "structure_is_from": "the Materials Project"}, {"formula": "W3Al", "space_group": "Pm-3n", "share_of_atoms": 0.254, "formation_energy_eV_per_atom": -0.082, "structure_is_by_analogy": true}, {"formula": "Ge", "share_of_atoms": 0.222}, {"formula": "W2MoAl8", "space_group": "C2/m", "share_of_atoms": 0.175, "formation_energy_eV_per_atom": -0.259, "structure_is_from": "OQMD"}], "energy_above_that_mixture_meV_per_atom": 55}, "notes_on_the_results": {"notes": ["The formation energy is relative to bcc W, bcc Mo, fcc Al and diamond Ge.", "No lower state came from starting with parallel or opposed spins.", "Its electrons could fill whole bands, but these overlap the next by at least 1.13 eV."]}, "run_times": {"relaxation_and_ground_state": ["The learned potential PET-MAD, first guess at the structure, which DFT may not use (9 atoms): 16 s on 4 vCPUs (AMD EPYC).", "r²SCAN single point, 7 runs (9 atoms): from 12 s (240 k-points, light settings) to 29 s (240 k-points, spin-polarised, light settings) on 4 vCPUs (AMD EPYC), summing to 2.3 min.", "r²SCAN single point, 5 runs: from 11 s (9 atoms, 600 k-points) to 29 s (18 atoms, 144 k-points, spin-polarised, light settings) on 16 vCPUs (AMD EPYC), summing to 1.7 min.", "r²SCAN relaxation (9 atoms, 320 k-points, 8 steps): 16 s on 16 vCPUs (AMD EPYC).", "r²SCAN single point with band energies (9 atoms, 320 k-points, bands at 438 k-points): 13 s on 16 vCPUs (AMD EPYC).", "r²SCAN single point with density of states (9 atoms, 144 k-points, 1,152-point k-mesh for the density of states): 12 s on 16 vCPUs (AMD EPYC).", "r²SCAN+SOC single point with density of states (9 atoms, 144 k-points, 1,152-point k-mesh for the density of states): 34 s on 16 vCPUs (AMD EPYC).", "Together these used 57 vCPU-minutes."]}}